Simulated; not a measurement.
{"formula": "K2Ge3As3", "space_group": "Pnnm", "property": "relaxed structure and formation energy", "method": {"name": "r²SCAN+rVV10", "program": "dft"}, "notes": ["A learned potential took the relaxation's first steps, and DFT finished it. No distortion of lower symmetry was looked for, except any that an order of spins or orbitals brings, so the crystal may be unstable against one.", "The hull is built from a list of measured and predicted phases of these elements, in the same method. Most of those were relaxed by a learned potential and then loosely by DFT, which in a few left the potential's cell as it was.", "A label such as K1 counts that element's sites, in the structure's order.", "The formation energy is relative to bcc K, diamond Ge and grey As.", "Our list of phases has no other structure of this formula, so none was compared.", "The gap in r²SCAN+rVV10 is typically 20 to 30% too narrow, by our tests."], "structure": {"cell": {"a": 13.961, "b": 16.365, "c": 3.786}, "sites": [["K", "4g", 0.0933, 0.098, 0], ["K", "4g", 0.375, 0.2172, 0], ["Ge", "4g", 0.0796, 0.4686, 0], ["Ge", "4g", 0.2157, 0.8994, 0], ["Ge", "4g", 0.3236, 0.7764, 0], ["As", "4g", 0.0711, 0.3176, 0], ["As", "4g", 0.3268, 0.0179, 0], ["As", "4g", 0.3906, 0.4193, 0]], "relaxed_in": "r²SCAN+rVV10", "before_relaxation": {"source": "a measured one from the Crystallography Open Database", "space_group": "Pnnm", "cell": {"a": 14.147, "b": 16.3, "c": 3.749}, "sites": [["K", "4g", 0.0916, 0.1009, 0], ["K", "4g", 0.3729, 0.2204, 0], ["Ge", "4g", 0.0785, 0.4684, 0], ["Ge", "4g", 0.2186, 0.9057, 0], ["Ge", "4g", 0.3208, 0.7821, 0], ["As", "4g", 0.0716, 0.3164, 0], ["As", "4g", 0.3305, 0.0214, 0], ["As", "4g", 0.3873, 0.4212, 0]]}}, "values": {"formation_energy_eV_per_atom": -0.388, "energy_above_hull_meV_per_atom": 0, "cohesive_energy_eV_per_atom": 3.29, "band_gap_eV": 1.43, "gap_is_direct": false, "least_direct_gap_eV": 1.5, "density_g_per_cm3": 4.0, "volume_Å3_per_atom": 27.03, "magnetic_order": "none", "dimensions_of_bonding": 3, "is_polar": false, "nearest_neighbours_Å": {"Ge–As": 2.43, "K–As": 3.31}, "neighbours": {"K1": "6 As at 3.42 to 3.61 Å", "K2": "4 As (1 at 3.31, 1 at 3.33 and 2 at 3.38 Å) [KAs₄, with angles of 68, 90, 97 and 172°]", "Ge1 and Ge2": "3 As at 2.43 to 2.48 Å and 1 Ge at 2.45 to 2.51 Å [GeAs₃, with angles of 102, 103, 106 and 111°]", "Ge3": "2 As at 2.49 Å and 1 Ge at 2.51 Å", "As1": "3 Ge (1 at 2.47 and 2 at 2.49 Å) and 3 K (2 at 3.38 and 1 at 3.61 Å)", "As2": "3 Ge (2 at 2.44 and 1 at 2.48 Å) and 2 K at 3.33 and 3.51 Å", "As3": "2 Ge at 2.43 Å (103° apart) and 5 K (1 at 3.31, 2 at 3.42 and 2 at 3.49 Å)"}, "shortest_distances_of_other_pairs_Å": {"K–Ge": 3.49, "K–K": 3.79}, "lowest_mixture_of_other_formulas": [{"formula": "K2GeAs2", "space_group": "Ibam", "share_of_atoms": 0.469, "formation_energy_eV_per_atom": -0.514, "structure_is_from": "the Materials Project"}, {"formula": "KGe3As3", "space_group": "Pbam", "share_of_atoms": 0.438, "formation_energy_eV_per_atom": -0.263, "structure_is_by_analogy": true}, {"formula": "Ge", "share_of_atoms": 0.094}], "energy_above_that_mixture_meV_per_atom": -32}, "measured": ["Measured at 100 K: a = 14.147 Å, b = 16.300 Å and c = 3.749 Å (Eulenstein et al., Chemistry of Materials, 2019; COD 4002928). The relaxed volume is 0.1% larger. In the measured cell, the relaxed fractional coordinates put every atom within 0.12 Å of its measured place.", "Measured: volume 27.01 Å³/atom (100 K, diffraction)."], "notes_on_the_results": {"notes": ["Through its 3 As, Ge1 shares corners with 6 Ge (Ge–As–Ge 94 to 104°). Through its 3 As, Ge2 shares corners with 4 Ge (Ge–As–Ge 94 to 103°). Through its 2 As, Ge3 shares corners with 4 Ge (Ge–As–Ge 99 to 104°). That count leaves out K.", "The relaxed crystal is itself among the listed phases, and the Materials Project or the COD lists a sample in its space group.", "No moments survive from a start with parallel spins.", "The band gap is indirect, from a point near k = (0.33, 0, 0.06) to a point near k = (0, 0, 0.45). The least direct gap lies at a point near k = (0.33, 0, 0). Here k is in the reciprocal axes of the conventional cell."], "on_the_method": {"known_error": "On compounds with a large volume per atom in our tests, it missed measured formation enthalpies by 0.06 eV per atom and volumes by 1.7% on average. Its competing phases and elements may have used any of our builds. Put on one zero, their energies agreed within 0.13 meV per atom in nine of ten, but about one magnetic run in fifty ended in another state."}}, "run_times": {"relaxation_and_ground_state": ["The learned potential PET-MAD, first guess at the structure, which DFT may not use (32 atoms): 12 s on 4 vCPUs (Intel Xeon).", "r²SCAN+rVV10 single point, 2 runs (32 atoms): 17 s (60 k-points) and 19 s (12 k-points, spin-polarised) on 16 vCPUs (AMD EPYC).", "r²SCAN+rVV10 relaxation (32 atoms, 12 k-points, 6 steps): 17 s on 16 vCPUs (AMD EPYC).", "r²SCAN+rVV10 single point with band energies, 3 runs (32 atoms, 12 k-points): from 19 s (bands at 12 k-points) to 48 s (bands at 82 k-points) on 16 vCPUs (AMD EPYC), summing to 1.7 min.", "Together these used 42 vCPU-minutes."]}}